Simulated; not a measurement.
{"formula": "C24H30N2O6", "space_group": "P1", "property": "electric field gradients and quadrupole couplings", "method": {"name": "r²SCAN+rVV10", "program": "dft", "known_error": "In our tests on 74 crystals, 83 quadrupole couplings of various elements lay typically 10% from the measured ones, and within 25% four times in five, though small ones can be far off."}, "notes": ["The gradients are for atoms at rest. Vzz is the tensor's principal value of largest size. A coupling is the size of eQVzz/h, for the isotope's tabulated quadrupole moment Q (Stone, IAEA, INDC(NDS)-0833, 2021). A site's number counts its element's sites in the structure's order.", "Our tests had no ²H, and no ¹⁴N in a molecule. Where water or a CH₃, NH₃ or NH₄ group turns, a measured coupling is an average, and can be far smaller.", "The remaining notes are on the crystal's structure and ground state.", "In a crystal of molecules, the gap in r²SCAN+rVV10 was typically 35 to 45% narrower than by G₀W₀ in our tests."], "caution": "Some of these results are doubtful; see the notes after them.", "structure": {"cell": {"a": 5.743, "b": 8.495, "c": 11.726, "alpha": 81.37, "beta": 81.15, "gamma": 76.84}, "sites": [["C", "1a", 0, 0, 0], ["C", "1a", 0.0543, 0.3146, 0.5109], ["C", "1a", -0.0223, 0.0428, 0.3272], ["C", "1a", 0.0801, 0.763, 0.155], ["C", "1a", 0.0732, 0.0929, 0.8992], ["C", "1a", 0.1509, 0.7589, 0.6784], ["C", "1a", 0.1643, 0.8739, 0.0533], ["C", "1a", 0.1885, 0.9059, 0.2874], ["C", "1a", 0.3357, 0.6057, 0.6497], ["C", "1a", 0.3126, 0.0584, 0.8478], ["C", "1a", 0.3456, 0.8596, 0.385], ["C", "1a", 0.4043, 0.845, 0.0043], ["C", "1a", 0.4162, 0.2563, 0.1153], ["C", "1a", 0.4853, 0.5345, 0.7492], ["C", "1a", 0.4798, 0.9352, 0.9017], ["C", "1a", 0.4996, 0.6421, 0.5354], ["C", "1a", 0.5911, 0.0911, 0.6786], ["C", "1a", 0.6667, 0.4847, 0.5032], ["C", "1a", 0.6852, 0.4555, 0.1838], ["C", "1a", 0.7095, 0.4214, 0.0689], ["C", "1a", 0.8112, 0.5634, 0.2107], ["C", "1a", 0.867, 0.4919, -0.0162], ["C", "1a", 0.9618, 0.6397, 0.1261], ["C", "1a", 0.9886, 0.6006, 0.0121], ["H", "1a", 0.0246, 0.7294, 0.7542], ["H", "1a", 0.0484, 0.8132, 0.6061], ["H", "1a", 0.1056, 0.6574, 0.9451], ["H", "1a", 0.1641, 0.3371, 0.4282], ["H", "1a", 0.0497, 0.1521, 0.3249], ["H", "1a", 0.1673, 0.2843, 0.5806], ["H", "1a", 0.2396, 0.5149, 0.6339], ["H", "1a", 0.2389, 0.8505, 0.6995], ["H", "1a", 0.2643, 0.639, 0.4117], ["H", "1a", 0.2972, 0.9593, 0.2128], ["H", "1a", 0.2772, 0.3515, 0.1532], ["H", "1a", 0.3704, 0.5022, 0.8283], ["H", "1a", 0.3343, 0.1877, 0.0671], ["H", "1a", 0.534, 0.7484, 0.0452], ["H", "1a", 0.5056, 0.1752, 0.1846], ["H", "1a", 0.5818, 0.6233, 0.7677], ["H", "1a", 0.6174, 0.424, 0.7303], ["H", "1a", 0.6044, 0.7302, 0.5461], ["H", "1a", 0.5876, 0.1637, 0.5942], ["H", "1a", 0.6125, 0.9629, 0.6675], ["H", "1a", 0.5681, 0.4015, 0.2521], ["H", "1a", 0.667, 0.9079, 0.8648], ["H", "1a", 0.7425, 0.1053, 0.7199], ["H", "1a", 0.7149, 0.978, 0.436], ["H", "1a", 0.7893, 0.5941, 0.2984], ["H", "1a", 0.8118, 0.024, 0.0362], ["H", "1a", 0.8862, 0.4633, 0.8954], ["H", "1a", 0.846, 0.0683, 0.265], ["H", "1a", 0.9587, 0.2187, 0.5084], ["H", "1a", 0.9451, 0.1902, 0.8577], ["O", "1a", 0.3657, 0.148, 0.7453], ["O", "1a", 0.4444, 0.9626, 0.41], ["O", "1a", 0.601, 0.3877, 0.4561], ["O", "1a", 0.5857, 0.3252, 0.032], ["O", "1a", 0.8855, 0.4653, 0.5345], ["O", "1a", 0.8728, 0.0004, 0.4408], ["N", "1a", 0.0986, 0.7717, 0.2614], ["N", "1a", 0.3609, 0.7086, 0.4397]], "relaxed_in": "r²SCAN+rVV10", "starting_structure": "a measured one from the Crystallography Open Database"}, "values": {"sites": {"C1": {"Vzz_1e21_V_per_m2": 2.88, "asymmetry": 0.05}, "C2": {"Vzz_1e21_V_per_m2": 5.45, "asymmetry": 0.16}, "C3": {"Vzz_1e21_V_per_m2": 2.92, "asymmetry": 0.64}, "C4": {"Vzz_1e21_V_per_m2": 3.23, "asymmetry": 0.18}, "C5": {"Vzz_1e21_V_per_m2": 2.14, "asymmetry": 0.29}, "C6": {"Vzz_1e21_V_per_m2": 0.76, "asymmetry": 0.96}, "C7": {"Vzz_1e21_V_per_m2": 1.79, "asymmetry": 0.55}, "C8": {"Vzz_1e21_V_per_m2": 1.69, "asymmetry": 0.51}, "C9": {"Vzz_1e21_V_per_m2": 1.03, "asymmetry": 0.62}, "C10": {"Vzz_1e21_V_per_m2": -3.52, "asymmetry": 0.07}, "C11": {"Vzz_1e21_V_per_m2": 3.73, "asymmetry": 0.49}, "C12": {"Vzz_1e21_V_per_m2": 2.96, "asymmetry": 0.07}, "C13": {"Vzz_1e21_V_per_m2": 4.61, "asymmetry": 0.09}, "C14": {"Vzz_1e21_V_per_m2": 0.56, "asymmetry": 0.4}, "C15": {"Vzz_1e21_V_per_m2": 1.99, "asymmetry": 0.21}, "C16": {"Vzz_1e21_V_per_m2": 2.59, "asymmetry": 0.51}, "C17": {"Vzz_1e21_V_per_m2": 4.64, "asymmetry": 0.22}, "C18": {"Vzz_1e21_V_per_m2": 3.53, "asymmetry": 0.99}, "C19": {"Vzz_1e21_V_per_m2": 2.24, "asymmetry": 0.28}, "C20": {"Vzz_1e21_V_per_m2": -3.63, "asymmetry": 0.03}, "C21": {"Vzz_1e21_V_per_m2": 3.34, "asymmetry": 0.03}, "C22": {"Vzz_1e21_V_per_m2": 2.06, "asymmetry": 0.37}, "C23": {"Vzz_1e21_V_per_m2": 2.0, "asymmetry": 0.48}, "C24": {"Vzz_1e21_V_per_m2": 3.13, "asymmetry": 0.07}, "H1": {"Vzz_1e21_V_per_m2": 2.82, "asymmetry": 0.03, "isotope": "2H", "quadrupole_coupling_size_MHz": 0.195, "highest_NQR_line_MHz": 0.148}, "H2": {"Vzz_1e21_V_per_m2": 2.7, "asymmetry": 0.03, "isotope": "2H", "quadrupole_coupling_size_MHz": 0.187, "highest_NQR_line_MHz": 0.141}, "H3": {"Vzz_1e21_V_per_m2": 2.86, "asymmetry": 0.06, "isotope": "2H", "quadrupole_coupling_size_MHz": 0.198, "highest_NQR_line_MHz": 0.151}, "H4": {"Vzz_1e21_V_per_m2": 2.77, "asymmetry": 0.09, "isotope": "2H", "quadrupole_coupling_size_MHz": 0.192, "highest_NQR_line_MHz": 0.148}, "H5": {"Vzz_1e21_V_per_m2": 2.69, "asymmetry": 0.08, "isotope": "2H", "quadrupole_coupling_size_MHz": 0.186, "highest_NQR_line_MHz": 0.143}, "H6": {"Vzz_1e21_V_per_m2": 2.77, "asymmetry": 0.1, "isotope": "2H", "quadrupole_coupling_size_MHz": 0.191, "highest_NQR_line_MHz": 0.148}, "H7": {"Vzz_1e21_V_per_m2": 2.67, "asymmetry": 0.03, "isotope": "2H", "quadrupole_coupling_size_MHz": 0.185, "highest_NQR_line_MHz": 0.14}, "H8": {"Vzz_1e21_V_per_m2": 2.79, "asymmetry": 0.04, "isotope": "2H", "quadrupole_coupling_size_MHz": 0.193, "highest_NQR_line_MHz": 0.147}, "H9": {"Vzz_1e21_V_per_m2": 3.46, "asymmetry": 0.17, "isotope": "2H", "quadrupole_coupling_size_MHz": 0.239, "highest_NQR_line_MHz": 0.19}, "H10": {"Vzz_1e21_V_per_m2": 2.63, "asymmetry": 0.05, "isotope": "2H", "quadrupole_coupling_size_MHz": 0.181, "highest_NQR_line_MHz": 0.138}, "H11": {"Vzz_1e21_V_per_m2": 2.67, "asymmetry": 0.08, "isotope": "2H", "quadrupole_coupling_size_MHz": 0.184, "highest_NQR_line_MHz": 0.142}, "H12": {"Vzz_1e21_V_per_m2": 2.82, "asymmetry": 0.02, "isotope": "2H", "quadrupole_coupling_size_MHz": 0.195, "highest_NQR_line_MHz": 0.147}, "H13": {"Vzz_1e21_V_per_m2": 2.74, "asymmetry": 0.09, "isotope": "2H", "quadrupole_coupling_size_MHz": 0.19, "highest_NQR_line_MHz": 0.147}, "H14": {"Vzz_1e21_V_per_m2": 2.87, "asymmetry": 0.06, "isotope": "2H", "quadrupole_coupling_size_MHz": 0.198, "highest_NQR_line_MHz": 0.152}, "H15": {"Vzz_1e21_V_per_m2": 2.66, "asymmetry": 0.08, "isotope": "2H", "quadrupole_coupling_size_MHz": 0.184, "highest_NQR_line_MHz": 0.142}, "H16": {"Vzz_1e21_V_per_m2": 2.77, "asymmetry": 0.04, "isotope": "2H", "quadrupole_coupling_size_MHz": 0.192, "highest_NQR_line_MHz": 0.145}, "H17": {"Vzz_1e21_V_per_m2": 2.83, "asymmetry": 0.04, "isotope": "2H", "quadrupole_coupling_size_MHz": 0.195, "highest_NQR_line_MHz": 0.149}, "H18": {"Vzz_1e21_V_per_m2": 2.65, "asymmetry": 0.04, "isotope": "2H", "quadrupole_coupling_size_MHz": 0.183, "highest_NQR_line_MHz": 0.139}, "H19": {"Vzz_1e21_V_per_m2": 2.69, "asymmetry": 0.08, "isotope": "2H", "quadrupole_coupling_size_MHz": 0.186, "highest_NQR_line_MHz": 0.143}, "H20": {"Vzz_1e21_V_per_m2": 2.72, "asymmetry": 0.09, "isotope": "2H", "quadrupole_coupling_size_MHz": 0.188, "highest_NQR_line_MHz": 0.145}, "H21": {"Vzz_1e21_V_per_m2": 2.88, "asymmetry": 0.08, "isotope": "2H", "quadrupole_coupling_size_MHz": 0.199, "highest_NQR_line_MHz": 0.153}, "H22": {"Vzz_1e21_V_per_m2": 2.91, "asymmetry": 0.08, "isotope": "2H", "quadrupole_coupling_size_MHz": 0.201, "highest_NQR_line_MHz": 0.155}, "H23": {"Vzz_1e21_V_per_m2": 2.7, "asymmetry": 0.08, "isotope": "2H", "quadrupole_coupling_size_MHz": 0.186, "highest_NQR_line_MHz": 0.143}, "H24": {"Vzz_1e21_V_per_m2": 3.35, "asymmetry": 0.18, "isotope": "2H", "quadrupole_coupling_size_MHz": 0.231, "highest_NQR_line_MHz": 0.184}, "H25": {"Vzz_1e21_V_per_m2": 2.94, "asymmetry": 0.04, "isotope": "2H", "quadrupole_coupling_size_MHz": 0.203, "highest_NQR_line_MHz": 0.154}, "H26": {"Vzz_1e21_V_per_m2": 2.89, "asymmetry": 0.06, "isotope": "2H", "quadrupole_coupling_size_MHz": 0.2, "highest_NQR_line_MHz": 0.153}, "H27": {"Vzz_1e21_V_per_m2": 2.91, "asymmetry": 0.07, "isotope": "2H", "quadrupole_coupling_size_MHz": 0.201, "highest_NQR_line_MHz": 0.155}, "H28": {"Vzz_1e21_V_per_m2": 2.71, "asymmetry": 0.06, "isotope": "2H", "quadrupole_coupling_size_MHz": 0.187, "highest_NQR_line_MHz": 0.143}, "H29": {"Vzz_1e21_V_per_m2": 2.62, "asymmetry": 0.09, "isotope": "2H", "quadrupole_coupling_size_MHz": 0.181, "highest_NQR_line_MHz": 0.14}, "H30": {"Vzz_1e21_V_per_m2": 2.92, "asymmetry": 0.05, "isotope": "2H", "quadrupole_coupling_size_MHz": 0.202, "highest_NQR_line_MHz": 0.154}, "O1": {"Vzz_1e21_V_per_m2": 17.2, "asymmetry": 0.73, "isotope": "17O", "quadrupole_coupling_size_MHz": 10.7, "highest_NQR_line_MHz": 2.95}, "O2": {"Vzz_1e21_V_per_m2": -13.6, "asymmetry": 0.5, "isotope": "17O", "quadrupole_coupling_size_MHz": 8.44, "highest_NQR_line_MHz": 2.42}, "O3": {"Vzz_1e21_V_per_m2": -14.4, "asymmetry": 0.01, "isotope": "17O", "quadrupole_coupling_size_MHz": 8.94, "highest_NQR_line_MHz": 2.68}, "O4": {"Vzz_1e21_V_per_m2": 17.2, "asymmetry": 0.65, "isotope": "17O", "quadrupole_coupling_size_MHz": 10.6, "highest_NQR_line_MHz": 2.98}, "O5": {"Vzz_1e21_V_per_m2": 15.2, "asymmetry": 0.3, "isotope": "17O", "quadrupole_coupling_size_MHz": 9.41, "highest_NQR_line_MHz": 2.77}, "O6": {"Vzz_1e21_V_per_m2": 16.3, "asymmetry": 0.95, "isotope": "17O", "quadrupole_coupling_size_MHz": 10.1, "highest_NQR_line_MHz": 2.69}, "N1": {"Vzz_1e21_V_per_m2": -8.48, "asymmetry": 0.06, "Vzz_axis": "at 54° to its shortest bond (to C)", "isotope": "14N", "quadrupole_coupling_size_MHz": 4.19, "highest_NQR_line_MHz": 3.21}, "N2": {"Vzz_1e21_V_per_m2": -7.69, "asymmetry": 0.32, "Vzz_axis": "at 89° to the line to its nearest atom, an H", "isotope": "14N", "quadrupole_coupling_size_MHz": 3.8, "highest_NQR_line_MHz": 3.16}}}, "ground_state": {"method": "r²SCAN+rVV10", "program": "dft", "energy_above_hull_meV_per_atom": 188, "magnetic_order": "none"}, "notes_on_the_results": {"notes": ["By Löwdin's projections, N1's p orbital along the axis of Vzz holds 1.59 electrons, and the two across it 1.16 each on average; N2's p orbital along the axis of Vzz holds 1.60 electrons, and the two across it 1.24 each on average. These counts move charge from anions to cations, so they compare only between sites with like neighbours, and to about 0.03 electron. In our tests such counts followed large changes of a gradient, but not always those of about 10%.", "Where the asymmetry is near 1, Vzz's sign and axis say little.", "The remaining notes are on the crystal's structure and ground state.", "The crystal's relaxation moved far from the starting structure.", "Its volume ends 7% smaller than in the measured structure from which it began. The calculation leaves out thermal and zero-point expansion."]}, "run_times": {"this_property": ["r²SCAN+rVV10 single point with electric field gradients (62 atoms, 84 k-points): 34 s on 16 vCPUs (AMD EPYC).", "r²SCAN+rVV10 single point (62 atoms, 84 k-points): 56 s on 16 vCPUs (AMD EPYC).", "Together these used 24 vCPU-minutes."]}}